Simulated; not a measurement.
{"material": "amorphous SiO₂/largely crystalline HfO₂ with an oxide layer of La", "family": "dipole layers between amorphous silica and largely crystalline hafnia", "design": {"dopant": "La", "codopant": null, "share": 50}, "added_cations_1e14_per_cm2": {"La": 7.26}, "method": "Learned potentials made this structure. NEP89 quenched the two films, and PET-MAD relaxed them, and then, with every mass set to 25 u, melted the middle of the stack at 5000 K, held it at 3200 K for 4.5 ps, cooled it to 1400 K in 9 ps and then to 100 K, and relaxed it. r²SCAN at 500 eV (PAW, Γ point, dipole correction) then relaxed it for up to 12 steps, towards 0.12 eV/Å. Atoms tagged 0 stayed where the potentials put them, and those tagged 2 moved as one body. The undoped stacks' and crystalline oxides' values were calculated beforehand in the DFT code, with the same PAW files. A threshold shift is the vacuum step of a blank, which is the same stack with a layer of HfO₂, less this stack's.", "check_against_measurements": "This method missed its check: for six elements, differences between mean shifts were 0.32 V off, where 0.25 was allowed and predicting no change gives 0.44. That supports a large change's direction, and not its size. The other quantities are unchecked.", "limits": "There is no silicon channel, gate metal or fixed charge, and the layer was put at the interface by hand. The potentials have no explicit long-range electrostatics. PET-MAD's energies favour large dipoles more than r²SCAN's do, so it probably exaggerates differences between layers. The slab's free faces can set its gap. The melt's height is fixed by an assumed volume for each oxide, which the added thickness mostly repeats.", "note": "This is one small glass. Its step scatters from glass to glass by 0.6 to 1.2 V, depending on the layer, so only the mean of many is a prediction. A state's shares are as the DFT code divides it among the atoms, and another division would give other shares.", "zero_of_the_shifts": "The blank only adds HfO₂ to HfO₂, which should shift nothing, yet its vacuum step lies 0.26 ± 0.05 V from that of the stack with no layer, for an unknown cause. So the zero of these shifts is unsure by about that much, and those from the blank were mostly more negative than the measured ones.", "threshold_shift_of_all_cells_V": {"mean": -0.573, "standard_error": 0.06, "cells": 127, "mean_from_the_stack_with_no_layer": -0.309}, "r2SCAN": {"vacuum_step_hafnia_less_silica_eV": -1.49, "slab_gap_eV": 3.851, "highest_filled_state_shares": {"O": 0.93, "Si": 0.02, "Hf": 0.0, "La": 0.05}, "lowest_empty_state_shares": {"O": 0.42, "Si": 0.0, "Hf": 0.57, "La": 0.01}, "threshold_shift_V": -0.365, "largest_force_left_eV_per_angstrom": 0.083, "dopants": {"La": {"effective_coordination_number": 5.33, "oxygen_bond_angstrom": 2.42, "share_of_its_oxygens_on_Si": 0.58, "share_of_its_oxygens_on_Hf": 0.48}}, "Si_O_Si_bridges": 40, "oxygens_on_one_Si": 16, "O_O_bonds": 0}, "structure_from_the_learned_potentials": {"cell_angstrom": [10.5, 10.5, 29.0], "elements": "O O O O O O O O O O Si O O Si O Si O Si Si Si O O Si O Si Si O O O O O O O O O Si Si Si Si O O O O Si Si Si Si O O O O O O Si O Si Si Si O Si Si O O O Si O O O O O O O Hf O O Hf O O O Hf Hf O Hf O Hf Hf Hf Hf O Hf O O Hf O O O Hf Hf Hf O O O O O O O O O O O O Hf Hf O Hf Hf O O O Hf O O Hf O O O O O Hf O O O O O O Hf O O Hf O O O O Hf O O O O La O La La O O O O La O La O O La La La", "tags": "00000010100110011001011100111000000101111111001101010010101110101011111111121122221111221121212211222221111222121122121111112121212212212211222211111111111111111111", "positions_angstrom": [[5.554, 1.892, 5.978], [6.562, 4.452, 5.469], [10.26, 9.547, 7.415], [0.335, 1.472, 8.534], [4.855, 10.169, 7.342], [3.696, 0.195, 5.001], [10.41, 9.662, 14.769], [0.95, 10.071, 5.088], [0.859, 7.496, 16.682], [6.982, 8.707, 7.443], [5.445, 3.518, 6.272], [4.928, 7.981, 13.355], [4.114, 0.379, 10.489], [2.313, 3.588, 5.905], [0.058, 5.784, 7.68], [4.317, 6.405, 9.329], [6.342, 6.093, 12.243], [0.138, 5.9, 6.066], [1.889, 1.726, 8.137], [4.553, 9.564, 13.456], [4.656, 7.613, 8.247], [0.776, 6.607, 10.083], [0.677, 6.175, 15.728], [8.099, 4.121, 9.527], [2.177, 0.62, 5.462], [10.296, 10.442, 8.744], [9.561, 5.046, 11.484], [7.99, 8.502, 14.231], [9.275, 2.423, 10.919], [8.821, 9.131, 5.384], [3.919, 3.954, 5.814], [5.776, 3.847, 7.862], [0.394, 7.495, 5.716], [2.238, 0.575, 7.07], [6.264, 9.827, 5.202], [5.653, 0.085, 10.785], [7.304, 8.705, 5.83], [3.137, 1.622, 10.955], [1.146, 5.518, 8.927], [1.551, 5.217, 12.212], [0.62, 9.737, 9.924], [5.743, 5.587, 9.478], [2.982, 9.839, 13.428], [4.881, 6.675, 12.324], [7.601, 5.665, 5.912], [6.919, 4.729, 8.666], [8.488, 0.972, 10.766], [6.84, 1.222, 10.777], [7.612, 5.646, 7.534], [4.119, 6.929, 10.892], [9.173, 5.46, 5.465], [3.944, 5.711, 13.272], [2.057, 3.175, 7.453], [10.387, 9.056, 5.872], [8.927, 0.193, 12.094], [5.102, 0.3, 5.858], [8.897, 9.415, 15.225], [5.566, 8.991, 8.208], [2.832, 5.7, 8.844], [2.394, 5.332, 13.576], [9.508, 3.879, 10.303], [7.103, 7.134, 5.375], [5.148, 10.257, 14.813], [1.957, 2.213, 5.039], [0.354, 6.114, 11.556], [1.336, 4.87, 5.555], [5.982, 9.4, 9.73], [10.33, 7.331, 12.428], [4.029, 2.551, 11.93], [0.435, 4.136, 9.546], [2.717, 2.053, 9.463], [8.784, 0.263, 9.335], [5.05, 2.693, 18.65], [9.672, 5.774, 15.271], [8.055, 6.9, 20.374], [1.399, 7.04, 22.466], [4.47, 7.222, 16.816], [6.948, 6.38, 18.049], [8.398, 5.674, 23.942], [10.149, 4.375, 23.571], [4.901, 1.791, 22.469], [4.901, 5.672, 23.938], [0.707, 6.516, 18.491], [8.96, 1.635, 20.153], [1.795, 3.109, 17.416], [8.314, 7.871, 18.629], [6.647, 9.624, 23.568], [6.652, 4.378, 23.569], [1.289, 5.072, 16.792], [6.365, 10.378, 19.864], [6.647, 8.151, 22.176], [5.177, 2.807, 14.945], [1.398, 1.789, 22.47], [8.613, 8.693, 16.7], [1.398, 8.48, 23.991], [8.397, 0.422, 23.946], [4.35, 8.038, 18.684], [10.148, 3.326, 20.029], [10.147, 9.626, 23.569], [3.15, 2.901, 22.185], [10.149, 2.901, 22.183], [8.396, 8.481, 23.988], [4.902, 3.231, 23.996], [8.165, 3.219, 15.754], [2.658, 6.873, 19.085], [4.918, 6.632, 20.2], [5.09, 4.085, 20.112], [4.895, 0.422, 23.941], [10.149, 8.151, 22.179], [3.149, 8.152, 22.179], [8.395, 4.182, 19.933], [8.398, 7.039, 22.464], [3.366, 5.175, 19.893], [6.283, 8.854, 18.36], [4.898, 7.04, 22.464], [3.15, 4.375, 23.571], [10.478, 0.258, 17.992], [1.4, 5.67, 23.939], [4.626, 9.447, 20.218], [6.81, 5.34, 19.815], [6.379, 1.155, 18.302], [3.154, 1.838, 18.4], [10.266, 10.288, 19.929], [3.616, 4.241, 17.945], [8.4, 3.232, 23.996], [10.301, 8.129, 19.184], [10.146, 5.622, 21.984], [6.472, 3.932, 17.761], [8.399, 1.789, 22.471], [4.905, 1.481, 20.347], [1.398, 3.229, 23.999], [3.141, 0.373, 21.984], [1.861, 1.234, 11.883], [3.149, 5.624, 21.985], [10.144, 0.373, 21.986], [3.016, 0.295, 19.85], [4.898, 8.48, 23.992], [6.646, 0.374, 21.985], [8.033, 5.022, 16.667], [1.563, 9.582, 20.304], [1.396, 0.421, 23.943], [6.65, 5.623, 21.981], [6.652, 2.902, 22.182], [3.147, 9.627, 23.569], [3.212, 9.596, 18.098], [10.407, 3.029, 18.061], [6.834, 5.933, 15.352], [1.683, 6.477, 14.485], [8.263, 6.404, 13.348], [1.311, 4.73, 19.662], [6.201, 8.42, 15.948], [1.496, 9.878, 16.527], [1.234, 1.733, 20.365], [8.273, 9.634, 19.775], [2.57, 4.077, 14.548], [8.067, 0.332, 15.434], [4.685, 4.971, 15.839], [5.628, 10.243, 12.391], [3.121, 1.896, 13.962], [1.76, 1.786, 16.003], [9.378, 5.963, 17.94], [0.606, 9.732, 12.169], [8.55, 1.618, 17.437], [6.836, 1.683, 14.06]]}, "structure_after_r2SCAN": {"cell_angstrom": [10.5, 10.5, 29.0], "elements": "O O O O O O O O O O Si O O Si O Si O Si Si Si O O Si O Si Si O O O O O O O O O Si Si Si Si O O O O Si Si Si Si O O O O O O Si O Si Si Si O Si Si O O O Si O O O O O O O Hf O O Hf O O O Hf Hf O Hf O Hf Hf Hf Hf O Hf O O Hf O O O Hf Hf Hf O O O O O O O O O O O O Hf Hf O Hf Hf O O O Hf O O Hf O O O O O Hf O O O O O O Hf O O Hf O O O O Hf O O O O La O La La O O O O La O La O O La La La", "tags": "00000010100110011001011100111000000101111111001101010010101110101011111111121122221111221121212211222221111222121122121111112121212212212211222211111111111111111111", "positions_angstrom": [[5.554, 1.892, 5.978], [6.562, 4.452, 5.469], [10.26, 9.547, 7.415], [0.335, 1.472, 8.534], [4.855, 10.169, 7.342], [3.696, 0.195, 5.001], [10.541, 9.2, 14.768], [0.95, 10.071, 5.088], [1.029, 6.968, 16.668], [6.982, 8.707, 7.443], [5.445, 3.518, 6.272], [5.038, 7.711, 13.332], [4.185, 0.386, 10.367], [2.313, 3.588, 5.905], [0.058, 5.784, 7.68], [4.316, 6.385, 9.304], [6.463, 5.92, 12.111], [0.138, 5.9, 6.066], [1.889, 1.726, 8.137], [4.614, 9.257, 13.53], [4.656, 7.613, 8.247], [0.824, 6.522, 10.094], [0.865, 5.67, 15.673], [8.105, 4.082, 9.503], [2.177, 0.62, 5.462], [10.296, 10.442, 8.744], [9.651, 4.906, 11.46], [8.104, 8.141, 14.172], [9.291, 2.353, 10.881], [8.821, 9.131, 5.384], [3.919, 3.954, 5.814], [5.776, 3.847, 7.862], [0.394, 7.495, 5.716], [2.238, 0.575, 7.07], [6.264, 9.827, 5.202], [5.656, -0.002, 10.806], [7.304, 8.705, 5.83], [3.164, 1.547, 10.92], [1.166, 5.473, 8.895], [1.676, 4.997, 12.095], [0.61, 9.711, 9.916], [5.749, 5.588, 9.456], [3.029, 9.505, 13.639], [4.987, 6.457, 12.246], [7.601, 5.665, 5.912], [6.919, 4.729, 8.666], [8.514, 0.901, 10.8], [6.869, 1.098, 10.902], [7.612, 5.646, 7.534], [4.141, 6.852, 10.889], [9.173, 5.46, 5.465], [4.092, 5.427, 13.156], [2.057, 3.175, 7.453], [10.387, 9.056, 5.872], [8.974, 0.148, 12.147], [5.102, 0.3, 5.858], [9.052, 8.9, 15.263], [5.566, 8.991, 8.208], [2.846, 5.676, 8.793], [2.557, 4.996, 13.443], [9.53, 3.797, 10.236], [7.103, 7.134, 5.375], [5.321, 9.855, 14.867], [1.957, 2.213, 5.039], [0.465, 5.946, 11.553], [1.336, 4.87, 5.555], [6.017, 9.335, 9.74], [10.46, 7.127, 12.481], [3.983, 2.53, 11.878], [0.441, 4.075, 9.464], [2.668, 2.045, 9.482], [8.783, 0.219, 9.354], [5.269, 2.057, 18.587], [9.854, 5.27, 15.214], [8.248, 6.221, 20.308], [1.614, 6.328, 22.402], [4.622, 6.698, 16.75], [7.138, 5.727, 17.968], [8.614, 4.963, 23.878], [10.364, 3.663, 23.507], [5.116, 1.079, 22.405], [5.116, 4.96, 23.874], [0.905, 5.942, 18.435], [9.209, 0.986, 20.08], [2.01, 2.586, 17.39], [8.483, 7.226, 18.59], [6.862, 8.912, 23.504], [6.867, 3.667, 23.505], [1.505, 4.541, 16.707], [6.546, 9.714, 19.797], [6.863, 7.44, 22.112], [5.371, 2.411, 14.892], [1.613, 1.078, 22.406], [8.767, 8.022, 16.636], [1.613, 7.768, 23.927], [8.612, -0.29, 23.881], [4.503, 7.42, 18.655], [10.397, 2.726, 20.023], [10.362, 8.914, 23.505], [3.365, 2.189, 22.12], [10.364, 2.19, 22.119], [8.611, 7.769, 23.924], [5.118, 2.52, 23.931], [8.367, 2.674, 15.696], [2.84, 6.256, 19.075], [5.135, 5.962, 20.122], [5.287, 3.412, 20.076], [5.111, -0.29, 23.877], [10.364, 7.439, 22.115], [3.364, 7.441, 22.115], [8.628, 3.518, 19.985], [8.614, 6.328, 22.4], [3.592, 4.534, 19.83], [6.466, 8.19, 18.335], [5.113, 6.328, 22.4], [3.365, 3.663, 23.507], [10.71, -0.366, 17.898], [1.615, 4.959, 23.875], [4.801, 8.796, 20.17], [7.027, 4.639, 19.73], [6.557, 0.489, 18.237], [3.346, 1.269, 18.353], [10.471, 9.634, 19.82], [3.872, 3.667, 17.87], [8.615, 2.52, 23.931], [10.466, 7.504, 19.159], [10.361, 4.911, 21.919], [6.811, 3.261, 17.839], [8.614, 1.077, 22.406], [5.11, 0.822, 20.279], [1.614, 2.517, 23.934], [3.357, -0.338, 21.92], [2.001, 0.937, 11.885], [3.364, 4.912, 21.92], [10.36, -0.339, 21.921], [3.198, -0.322, 19.775], [5.114, 7.768, 23.928], [6.861, -0.338, 21.92], [8.237, 4.498, 16.566], [1.77, 8.942, 20.232], [1.611, -0.291, 23.879], [6.866, 4.912, 21.917], [6.867, 2.19, 22.117], [3.363, 8.915, 23.505], [3.406, 9.008, 18.032], [10.64, 2.438, 18.05], [7.007, 5.425, 15.267], [1.846, 6.074, 14.44], [8.361, 6.05, 13.311], [1.55, 4.08, 19.594], [6.336, 7.964, 15.921], [1.784, 9.382, 16.347], [1.464, 1.082, 20.321], [8.46, 9.0, 19.711], [2.739, 3.723, 14.389], [8.23, -0.205, 15.577], [4.805, 4.52, 15.731], [5.488, 10.09, 12.392], [3.34, 1.565, 13.894], [2.006, 1.337, 15.925], [9.586, 5.321, 17.908], [0.643, 9.536, 12.154], [8.74, 1.116, 17.506], [7.142, 1.237, 14.138]]}, "run_times": ["melt and quench of 2 cells with the learned potential PET-MAD, 64 runs (164 atoms): 2,375 to 5,383 s each on 4 vCPUs (AMD EPYC, Intel Xeon).", "r²SCAN relaxation, 128 runs (164 atoms): 133 to 978 s each on 16 vCPUs (AMD EPYC, Intel Xeon).", "HSE06 single point, 4 runs (164 atoms): 462 to 799 s each on 16 vCPUs (AMD EPYC, Intel Xeon)."]}